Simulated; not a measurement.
{"formula": "Cs2Pb2Br5F", "space_group": "Amm2", "property": "effective masses", "method": {"name": "r²SCAN+rVV10 without spin–orbit coupling or phonons, as the bare bands' conductivity masses, averaged over each edge's carriers at 300 K", "program": "The DFT code and BoltzTraP2 26.3.1", "known_error": "Without spin–orbit coupling, masses in compounds of Tl, Pb, Bi, Po or At can be far off, and in our tests on two lead chalcogenides were about four times the measured ones or more."}, "notes": ["A carrier's mass is the harmonic mean over directions.", "The distance to the next band is the least at one k-point, among the states within 0.1 eV of the edge.", "Spin–orbit coupling on its heavy atoms can change the masses markedly.", "Coordinates of k are in the reciprocal axes of the conventional cell.", "The remaining notes are on the crystal's structure and ground state.", "Without spin–orbit coupling, the gap in r²SCAN+rVV10 of a halide of Tl or Pb is typically about 10% too narrow.", "With spin–orbit coupling a gap in r²SCAN+rVV10 is usually too narrow, so it needn't be nearer the real one than the gap without."], "caution": "The crystal's structure or ground state is in some doubt; see the notes after the results.", "values": {"electron_mass_mₑ": 0.36, "electron_masses_by_direction_mₑ": {"along c": 0.14, "along a": 1.0, "along b": 2.3}, "electron_density_of_states_mass_mₑ": 0.82, "effective_density_of_conduction_states_at_300_K_per_cm3": 1.9e+19, "conduction_bottom_at": "zone-boundary point k = (0.5, 0, 1)", "distance_to_the_next_conduction_band_eV": 0.14, "hole_mass_mₑ": 0.28, "hole_masses_by_direction_mₑ": {"along a": 0.18, "along c": 0.27, "along b": 0.68}, "hole_density_of_states_mass_mₑ": 0.31, "effective_density_of_valence_states_at_300_K_per_cm3": 4.3e+18, "valence_top_at": "zone-boundary point k = (0.5, 0, 0)", "distance_to_the_next_valence_band_eV": 0.97}, "structure": {"cell": {"a": 5.93, "b": 10.305, "c": 11.719}, "sites": [["Cs", "2a", 0, 0, 0], ["Cs", "2a", 0, 0, 0.4361], ["Pb", "4e", 0.5, 0.21, 0.6848], ["Br", "2b", 0.5, 0, 0.2322], ["Br", "4d", 0, 0.2104, 0.7037], ["Br", "4e", 0.5, 0.2052, 0.9476], ["F", "2b", 0.5, 0, 0.6084]], "relaxed_in": "r²SCAN+rVV10", "starting_structure": "a calculated one, made by putting other elements into a structure from the Materials Project or the Crystallography Open Database and relaxing it with the learned potential PET-OMat"}, "ground_state": {"method": "r²SCAN+rVV10", "program": "dft", "energy_above_hull_meV_per_atom": 40, "magnetic_order": "none"}, "notes_on_the_results": {"notes": ["The remaining notes are on the crystal's structure and ground state.", "The crystal's relaxation moved far from the starting structure."]}, "run_times": {"this_property": ["r²SCAN+rVV10 single point with band energies, 2 runs (10 atoms, 32 k-points): 20 s (bands at 1 k-point) and 25 s (bands at 33 k-points) on 4 vCPUs (Intel Xeon).", "r²SCAN+rVV10 single point with band energies, 5 runs (10 atoms, 32 k-points): from 9 s (bands at 251 k-points) to 31 s (bands at 320 k-points) on 16 vCPUs, summing to 2.1 min.", "BoltzTraP2, band interpolation and Boltzmann transport (10 atoms, 4 bands, 650 irreducible k-points): 20 s on 4 vCPUs (AMD EPYC).", "Together these used 38 vCPU-minutes."]}}